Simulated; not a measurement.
{"title": "SiH₂Cl₂(g) → SiHCl₂* + H*, at the two atoms of the upper terrace's last dimer (bare Si and bare Si) on Si(001)-2×1 with rebonded SB steps", "sort": "dissociative adsorption", "process": "epitaxy on Si from the vapour, or its doping, pretreatment or contamination", "equation": "SiH₂Cl₂(g) → SiHCl₂* + H*", "surface": "Si(001)-2×1 with rebonded SB steps: a strip of the top layer, three dimers long, that repeats every eight surface spacings. The steps cross its dimer rows, and the lower terrace's first atoms are bonded to their edges. It is clean. The site is the two atoms of the upper terrace's last dimer (Si and Si), which are bare. In the equation, * marks a group on the surface.", "molecules": ["dichlorosilane"], "series": [{"series": "dissociative adsorption, as the site changes (reaction: SiH₂Cl₂(g) → SiHCl₂* + H*; crystal: Si; face: (001)-2×1 with rebonded SB steps; cover of the other sites: none)", "what_changes": "the site", "here": "at the two atoms of the upper terrace's last dimer (bare Si and bare Si)"}, {"series": "dissociative adsorption, as the reaction changes (crystal: Si; face: (001)-2×1 with rebonded SB steps; cover of the other sites: none; at the two atoms of the upper terrace's last dimer (bare Si and bare Si))", "what_changes": "the reaction", "here": "SiH₂Cl₂(g) → SiHCl₂* + H*"}, {"series": "dissociative adsorption, as the cover of the other sites changes (reaction: SiH₂Cl₂(g) → SiHCl₂* + H*; crystal: Si; face: (001)-2×1 with rebonded SB steps; at the two atoms of the upper terrace's last dimer (bare Si and bare Si))", "what_changes": "the cover of the other sites", "here": "none"}], "method": {"slab": "The slab has 7 atomic layers, and was built at the bulk's r²SCAN+rVV10 lattice constants. Its lowest two layers are held, as is the underside's ending of H. The top's reconstruction and cover were chosen, and weren't tested against others. For this record DFT relaxed all but the 128 held atoms of the slab's 268 (Si₂₀₄H₆₄), in a periodic cell of 15.37 by 30.75 Å at 90° (4.73 nm²) that is 25 Å high.", "dft": "Plane-wave PAW DFT in our DFT code, with a cutoff of 510 eV (around which the plane waves fade out), the single k-point (0.25, 0.25), Gaussian smearing of 0.02 eV and a dipole correction. Each gas is one molecule in a box, at the same cutoff. Structures were converged on r²SCAN+rVV10's own forces, to 0.03 eV/Å unless a doubt says otherwise, by our optimiser, in which a learned potential only chooses the next point. Each energy is then a single point with a search for lower electronic states, magnetic ones included. The values in HSE06-D3(BJ), rev-vdW-DF2 and RPBE are such single points on r²SCAN+rVV10's structures, and not those methods' own minima or saddles. RPBE has no dispersion term, so can put a state that dispersion binds, as it does a large adsorbed molecule, far too high.", "search": "Paths were searched with the potential PET-MAD (PET-MAD-S 1.6, learned from r²SCAN without spin), with D3(BJ) added. From 2 choices of reacting atoms it relaxed 204 poses with the bonds half made, tried to climb from 20 of them to saddles, and drove the bonds from 20 other starts, and found 18 paths, repeats included. Some of those tries were on this slab with its other bare atoms of group IV capped by H, since the potential can let them catch the fragments. A saddle from there was only a first guess on the bare slab. 2 of the lowest paths were then tried in DFT. The record gives one that runs downhill from the gas if there is one, and otherwise the lowest, preferring those without side reactions. Each saddle has a negative curvature in DFT, and was followed down on both sides. A lower path, or another reaction altogether, may exist. Any barrier between the gas and the path's start wasn't searched for in DFT.", "zero_point_terms": "They are harmonic, from the vibrations of 12 atoms at and around the reacting bonds, with all the others held. Each is for r²SCAN+rVV10's own states, and needn't suit a method whose value is between others.", "warnings": "The optimiser's points go through the program's interface for dynamics, which can warn of a trajectory's energy whenever the search jumps to an unrelated structure. A real change of electronic state at a given structure shows against its single point, and is then listed as a doubt."}, "known_errors": ["This sort of step missed our check against measurements. Against 3 measured activation energies of hydrides' and HCl's sticking on Si(001) and Ge(001), with zero-point terms added and the lowest of our mechanisms for each, r²SCAN+rVV10 was off by 0.33 eV on average (98% of their mean size), and too low in each. On the same structures the error was 0.26 eV (77%) in HSE06-D3(BJ), 0.21 eV (62%) in rev-vdW-DF2, 0.19 eV (57%) in RPBE. An apparent activation energy of sticking is only a rough measure of the saddle's energy from the gas.", "In 94 random steps of this kind, a second search with two to four times the tries found a path more than 0.1 eV lower, or one with no barrier, in 6, where barriers averaged 1.0 eV. Six slower ones hadn't ended, and neither search can find a mechanism that wasn't among its routes.", "On our structures, mostly of non-metals, VASP's single points repeated 133 of r²SCAN+rVV10's barriers to 0.008 eV on average (1% of their mean size), and 159 reaction energies to 0.012 eV (1%). A finer k-mesh moved such values by under 0.01 eV on average (under 1%), and by 0.17 eV at most.", "Energies are electronic ones, extrapolated to no smearing, with no zero-point, thermal or entropy terms and no spin–orbit coupling. They hold for this slab and coverage, and the slab's size wasn't varied for this case."], "doubts": ["Some of these results are doubtful; see the notes after them."], "reacting_bonds": {"site_and_mechanism": "SiHCl₂ goes to a surface Si atom and H to the other", "bonds_to_form": ["Si269–Si3", "H272–Si4"], "bonds_to_break": ["Si269–H272"]}, "outcome": "One saddle was found on the path.", "values": [{"quantity": "barrier", "definition": "The energy of the saddle less that of the adsorbed complex. The path itself starts 0.24 eV above the latter, and no barrier between those two was calculated.", "eV": {"r²SCAN+rVV10": 0.36, "HSE06-D3(BJ)": 0.39, "rev-vdW-DF2": 0.41, "RPBE": 0.11}, "agreement": "The slab's 3 methods with dispersion span 0.05 eV, or 14% of r²SCAN+rVV10's value.", "zero_point_term_to_add_eV": {"r²SCAN+rVV10": 0.0}}, {"quantity": "saddle's energy from the gas", "definition": "The energy of the saddle less that of the reactants apart. It's negative where the saddle lies below the gas's level.", "eV": {"r²SCAN+rVV10": -0.14, "HSE06-D3(BJ)": -0.32, "rev-vdW-DF2": -0.09, "RPBE": 0.35}, "agreement": "The slab's 3 methods with dispersion agree on the sign, and span 0.23 eV, or 164% of r²SCAN+rVV10's value. RPBE, without dispersion, has the opposite sign to r²SCAN+rVV10.", "zero_point_term_to_add_eV": {"r²SCAN+rVV10": -0.01}}, {"quantity": "reverse barrier", "definition": "The energy of the saddle less that of the path's end.", "eV": {"r²SCAN+rVV10": 2.08, "HSE06-D3(BJ)": 2.04, "rev-vdW-DF2": 1.94, "RPBE": 1.96}, "agreement": "The slab's 3 methods with dispersion span 0.14 eV, or 7% of r²SCAN+rVV10's value.", "zero_point_term_to_add_eV": {"r²SCAN+rVV10": -0.04}}, {"quantity": "largest rise", "definition": "Each method's own largest rise from one state to a later one, between the reactants and the products, among the states that it calculated. In r²SCAN+rVV10 it's from the adsorbed complex to the saddle.", "eV": {"r²SCAN+rVV10": 0.36, "HSE06-D3(BJ)": 0.39, "rev-vdW-DF2": 0.41, "RPBE": 0.35}, "agreement": "The slab's 3 methods with dispersion span 0.05 eV, or 14% of r²SCAN+rVV10's value.", "zero_point_term_to_add_eV": {"r²SCAN+rVV10": 0.0}}, {"quantity": "adsorption energy", "definition": "The energy of the adsorbed complex less that of the reactants apart. It's negative where the gas binds, before it reacts. Only places near the reacting sites were searched.", "eV": {"r²SCAN+rVV10": -0.5, "HSE06-D3(BJ)": -0.71, "rev-vdW-DF2": -0.49, "RPBE": 0.24}, "agreement": "The slab's 3 methods with dispersion agree on the sign, and span 0.22 eV, or 44% of r²SCAN+rVV10's value. RPBE, without dispersion, has the opposite sign to r²SCAN+rVV10.", "zero_point_term_to_add_eV": {"r²SCAN+rVV10": -0.01}}, {"quantity": "reaction energy", "definition": "The energy of the path's end less that of the reactants apart. It's negative where the step releases energy. The product is the minimum in which this path ends, and may not be the lowest.", "eV": {"r²SCAN+rVV10": -2.22, "HSE06-D3(BJ)": -2.37, "rev-vdW-DF2": -2.03, "RPBE": -1.6}, "agreement": "The slab's 3 methods with dispersion agree on the sign, and span 0.34 eV, or 15% of r²SCAN+rVV10's value. RPBE, without dispersion, has the same sign as r²SCAN+rVV10.", "zero_point_term_to_add_eV": {"r²SCAN+rVV10": 0.02}}], "rate_constants": {"about": "log₁₀ of rates in s⁻¹ over one saddle at one site, by harmonic transition-state theory. Each takes its method's energies, and r²SCAN+rVV10's quantum vibrations of the atoms that the zero-point terms cover, with those under 50 cm⁻¹ raised to that. The spread is that of the methods with dispersion. It isn't the whole error, since tunnelling, other paths, anharmonic motion and the other atoms' entropy are left out. None is given where a barrier is too low for the theory, or from a molecule that the method binds by under 3kT. They haven't been checked against measurements, and aren't rates of growth or etching.", "tables": [{"of": "From the gas over the saddle. It's for a free site and an ideal gas at 1 Torr, and holds while adsorbed molecules mostly desorb again. None is given where they would mostly fill the site.", "rates": [{"celsius": 400, "log10_per_second": {"r²SCAN+rVV10": 1.8, "HSE06-D3(BJ)": 3.2, "rev-vdW-DF2": 1.4, "RPBE": -1.9}, "spread_in_decades": 1.8}, {"celsius": 600, "log10_per_second": {"r²SCAN+rVV10": 1.7, "HSE06-D3(BJ)": 2.8, "rev-vdW-DF2": 1.4, "RPBE": -1.1}, "spread_in_decades": 1.4}, {"celsius": 800, "log10_per_second": {"r²SCAN+rVV10": 1.7, "HSE06-D3(BJ)": 2.6, "rev-vdW-DF2": 1.5, "RPBE": -0.6}, "spread_in_decades": 1.1}, {"celsius": 1000, "log10_per_second": {"r²SCAN+rVV10": 1.8, "HSE06-D3(BJ)": 2.5, "rev-vdW-DF2": 1.6, "RPBE": -0.2}, "spread_in_decades": 0.9}]}, {"of": "From the adsorbed complex over the saddle. The molecule can desorb instead, so this doesn't rank gases by how readily they react.", "rates": [{"celsius": 400, "log10_per_second": {"r²SCAN+rVV10": 9.1, "HSE06-D3(BJ)": 8.9, "rev-vdW-DF2": 8.8, "RPBE": null}, "spread_in_decades": 0.3}, {"celsius": 600, "log10_per_second": {"r²SCAN+rVV10": 9.7, "HSE06-D3(BJ)": 9.6, "rev-vdW-DF2": 9.5, "RPBE": null}, "spread_in_decades": 0.2}, {"celsius": 800, "log10_per_second": {"r²SCAN+rVV10": 10.1, "HSE06-D3(BJ)": 10.0, "rev-vdW-DF2": 9.9, "RPBE": null}, "spread_in_decades": 0.2}, {"celsius": 1000, "log10_per_second": {"r²SCAN+rVV10": 10.4, "HSE06-D3(BJ)": 10.3, "rev-vdW-DF2": 10.2, "RPBE": null}, "spread_in_decades": 0.2}]}, {"of": "Backwards from the path's end over the saddle.", "rates": [{"celsius": 400, "log10_per_second": {"r²SCAN+rVV10": -2.4, "HSE06-D3(BJ)": -2.1, "rev-vdW-DF2": -1.4, "RPBE": -1.5}, "spread_in_decades": 1.0}, {"celsius": 600, "log10_per_second": {"r²SCAN+rVV10": 1.1, "HSE06-D3(BJ)": 1.3, "rev-vdW-DF2": 1.9, "RPBE": 1.9}, "spread_in_decades": 0.8}, {"celsius": 800, "log10_per_second": {"r²SCAN+rVV10": 3.3, "HSE06-D3(BJ)": 3.5, "rev-vdW-DF2": 4.0, "RPBE": 3.9}, "spread_in_decades": 0.7}, {"celsius": 1000, "log10_per_second": {"r²SCAN+rVV10": 4.9, "HSE06-D3(BJ)": 5.0, "rev-vdW-DF2": 5.4, "RPBE": 5.4}, "spread_in_decades": 0.5}]}]}, "notes": ["HSE06-D3(BJ)'s values are less sure, since the program warned of the surface before the step, the saddle, the path's end and the adsorbed complex (dispersion reference change)."], "states": {"about": "All of these are r²SCAN+rVV10's, unless a key names another method. An atom's number is its place in the cell, and a bonded neighbour is any atom within about 1.3 times the sum of the covalent radii, which at a saddle can be a mere contact. Energies count from the surface before the step, with any arriving gas far away. An imaginary wavenumber is from DFT's curvature along a direction that the optimiser's model gave, so its size is a lower limit. Stiff vibrations are the harmonic ones above 1300 cm⁻¹, of the atoms around the reacting bonds alone. Bader's charges are left out where their basins were doubtful, and on a slab with covalent bonds between like atoms, where their signs can mislead. Löwdin's are on another scale, and are too positive by the electrons that their orbitals miss, as their mean shows. A slab's gap and edges are those of the whole thin slab at its k-points, surface states and underside included, so they aren't the material's own. Those points omit Γ, so they can overstate even the slab's gap, and serve only to compare states. Where a molecule has no bound empty level, its LUMO is a state of its box. The dipole is the whole cell's, and is positive where its positive end is on top.", "in_order": [{"state": "the surface before the step", "is": "a minimum", "bonded_neighbours_Å": {"Si3": "Si4 2.31, Si27 2.44, Si31 2.46", "Si4": "Si3 2.31, Si28 2.35, Si32 2.43, Si59 2.86"}, "loewdin_charges_e": {"Si3": -0.09, "Si4": 0.18, "mean of all atoms": 0.04}, "gap_eV": {"r²SCAN+rVV10": 0.39, "HSE06-D3(BJ)": 0.65}, "band_edges_from_the_vacuum_eV": {"r²SCAN+rVV10": {"highest_filled": -5.05, "lowest_empty": -4.66}, "HSE06-D3(BJ)": {"highest_filled": -5.15, "lowest_empty": -4.49}}, "dipole_e_Å": -0.39}, {"state": "the arriving gas", "is": "a molecule of SiH₂Cl₂", "lengths_Å": {"Si269–H272": 1.47}, "stiff_vibrations_per_cm": [2268, 2280], "bonded_neighbours_Å": {"Si269": "H272 1.47, H273 1.47, Cl270 2.04, Cl271 2.04", "H272": "Si269 1.47"}, "loewdin_charges_e": {"Si269": 0.97, "H272": -0.08, "mean of all atoms": 0.07}, "homo_lumo_gap_eV": {"r²SCAN+rVV10": 7.38, "HSE06-D3(BJ)": 8.03}}, {"state": "the adsorbed complex", "is": "a minimum off the path, the lowest that was found with the gas whole, which may lie at another site", "energy_eV": -0.5, "lengths_Å": {"Si269–H272": 1.53, "H272–Si23": 1.98, "Si269–Si23": 3.39}, "stiff_vibrations_per_cm": [1818, 2274], "bonded_neighbours_Å": {"Si23": "Si54 2.36, Si55 2.36, Si27 2.50", "Si269": "H273 1.47, H272 1.53, Cl271 2.03, Cl270 2.03", "H272": "Si269 1.53"}, "loewdin_charges_e": {"Si23": 0.21, "Si269": 0.99, "H272": -0.12, "mean of all atoms": 0.04}, "gap_eV": {"r²SCAN+rVV10": 0.39, "HSE06-D3(BJ)": 0.66}, "dipole_e_Å": -0.09}, {"state": "the path's start", "is": "a minimum", "energy_eV": -0.26, "lengths_Å": {"Si269–Si3": 3.79, "H272–Si4": 1.97, "Si269–H272": 1.52}}, {"state": "the saddle", "is": "a saddle", "energy_eV": -0.14, "lengths_Å": {"Si269–Si3": 2.95, "H272–Si4": 1.69, "Si269–H272": 1.6}, "angles_deg": {"H272–Si269–Si3": 78, "Si269–H272–Si4": 120}, "imaginary_wavenumber_per_cm": 94, "stiff_vibrations_per_cm": [1580, 2288], "bonded_neighbours_Å": {"Si3": "Si4 2.37, Si27 2.45, Si31 2.47", "Si4": "H272 1.69, Si3 2.37, Si28 2.39, Si32 2.46, Si269 2.85", "Si269": "H273 1.47, H272 1.60, Cl270 2.03, Cl271 2.07, Si4 2.85", "H272": "Si269 1.60, Si4 1.69"}, "loewdin_charges_e": {"Si3": -0.17, "Si4": 0.23, "Si269": 0.96, "H272": -0.07, "mean of all atoms": 0.04}, "gap_eV": {"r²SCAN+rVV10": 0.4, "HSE06-D3(BJ)": 0.67}, "dipole_e_Å": -0.37}, {"state": "the path's end", "is": "a minimum", "energy_eV": -2.22, "lengths_Å": {"Si269–Si3": 2.33, "H272–Si4": 1.49, "Si269–H272": 3.73}, "stiff_vibrations_per_cm": [2163, 2215], "bonded_neighbours_Å": {"Si3": "Si269 2.33, Si4 2.41, Si27 2.42, Si31 2.46", "Si4": "H272 1.49, Si3 2.41, Si28 2.42, Si32 2.45", "Si269": "H273 1.48, Cl271 2.05, Cl270 2.06, Si3 2.33", "H272": "Si4 1.49"}, "loewdin_charges_e": {"Si3": -0.01, "Si4": 0.18, "Si269": 0.81, "H272": -0.03, "mean of all atoms": 0.04}, "gap_eV": {"r²SCAN+rVV10": 0.39, "HSE06-D3(BJ)": 0.67}, "dipole_e_Å": -0.53}]}, "structures": {"about": "Positions in Å of the reacting groups and the atoms that hold them, with the vacuum along +z. The slab is periodic in its plane, so two bonded atoms may be printed a cell apart. The minima and saddles are r²SCAN+rVV10's.", "the path's start": "Si3 8.31 14.99 15.12; Si4 10.58 14.96 14.49; Si27 7.74 13.17 13.57; Si28 11.47 12.95 13.59; Si31 7.79 17.04 13.84; Si32 11.42 17.14 13.78; Si269 11.08 14.64 17.67; Cl270 10.64 12.67 17.55; Cl271 12.77 14.94 18.76; H272 11.43 15.10 16.26; H273 9.96 15.42 18.20", "the saddle": "Si3 8.30 15.00 15.07; Si4 10.62 14.97 14.56; Si27 7.74 13.16 13.56; Si28 11.46 12.95 13.58; Si31 7.79 17.07 13.84; Si32 11.43 17.16 13.79; Si269 10.15 14.78 17.36; Cl270 9.59 12.82 17.43; Cl271 11.76 14.90 18.66; H272 11.16 15.08 16.16; H273 9.25 15.82 17.86", "the path's end": "Si3 8.40 15.02 14.88; Si4 10.82 14.98 14.91; Si27 7.74 13.14 13.51; Si28 11.44 13.05 13.59; Si31 7.80 17.15 13.80; Si32 11.42 17.08 13.82; Si269 7.62 14.93 17.07; Cl270 8.28 13.18 17.93; Cl271 8.34 16.53 18.14; H272 11.28 15.01 16.33; H273 6.15 14.95 17.20"}, "notes_on_the_results": {"doubts": ["Each slab's structure was made without spin, and wasn't made again where a single point found a lower state, to keep the steps buckled. "]}, "run_times": ["relaxations with the learned potential PET-MAD and D3(BJ) (268 atoms): 100 s on 8 vCPUs (AMD EPYC).", "r²SCAN+rVV10 relaxation in our DFT code, with the learned potential PET-MAD choosing the steps, 6 runs (268 to 273 atoms): 208 to 571 s each on 16 vCPUs (AMD EPYC).", "a run of our DFT code that needed more memory, 11 runs (268 to 273 atoms): 148 to 689 s each on 16 vCPUs (AMD EPYC).", "r²SCAN+rVV10 single point in our DFT code, with a search for lower electronic states, 9 runs (268 to 273 atoms): 359 to 1,263 s each on 32 vCPUs (AMD EPYC).", "search for the step's paths with the learned potential PET-MAD and D3(BJ), 2 runs (273 to 299 atoms): 3,569 to 3,600 s each on 16 vCPUs (Intel Xeon).", "r²SCAN+rVV10 relaxation of a molecule in our DFT code, with the learned potential PET-MAD choosing the steps (5 atoms): 17 s on 8 vCPUs (AMD EPYC).", "r²SCAN+rVV10 single point of a molecule in our DFT code, with a search for lower electronic states (5 atoms): 21 s on 8 vCPUs (AMD EPYC).", "r²SCAN+rVV10 search for saddles and their ends in our DFT code, with the learned potential PET-MAD choosing the steps (273 atoms): 2,099 s on 16 vCPUs (AMD EPYC).", "rev-vdW-DF2 single point of a molecule in our DFT code, with a search for lower electronic states (5 atoms): 11 s on 8 vCPUs (AMD EPYC).", "RPBE single point of a molecule in our DFT code, with a search for lower electronic states (5 atoms): 7 s on 8 vCPUs (AMD EPYC).", "HSE06-D3(BJ) single point of a molecule in our DFT code, with a search for lower electronic states (5 atoms): 16 s on 8 vCPUs (AMD EPYC).", "rev-vdW-DF2 single point in our DFT code, with a search for lower electronic states (268 atoms): 178 s on 32 vCPUs (AMD EPYC).", "RPBE single point in our DFT code, with a search for lower electronic states (268 atoms): 358 s on 16 vCPUs (AMD EPYC).", "HSE06-D3(BJ) single point in our DFT code, with a search for lower electronic states (268 atoms): 55 s on one H200.", "rev-vdW-DF2 single points on 3 structures in our DFT code, with a search for lower electronic states (273 atoms): 847 s on 32 vCPUs (AMD EPYC).", "RPBE single points on 3 structures in our DFT code, with a search for lower electronic states (273 atoms): 1,597 s on 16 vCPUs (AMD EPYC).", "HSE06-D3(BJ) single points on 3 structures in our DFT code, with a search for lower electronic states (273 atoms): 177 s on one H200.", "r²SCAN+rVV10 force constants by finite differences in our DFT code, 4 runs (268 to 273 atoms): 1,745 to 4,499 s each on 16 vCPUs (AMD EPYC, Intel Xeon).", "r²SCAN+rVV10 force constants by finite differences in our DFT code (5 atoms): 58 s on 8 vCPUs (AMD EPYC)."]}